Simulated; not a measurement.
{"formula": "Mg3VO4", "space_group": "P2/c", "property": "dielectric response", "method": {"name": "r²SCAN+U (U = 1 eV on V) finite displacements for the vibrations and the Born charges, by forces and Berry phases, and HSE06 perturbation theory for the electronic permittivity, at 0 K, in its magnetic order", "program": "dft", "known_error": "In our tests of this method on magnetic insulators in which HSE06 gave a value, most of them with a U, the electronic permittivity was typically 5% from the measured one (12 crystals, whose mean errors reached 10%), and the static one typically 7% (15, many measured at room temperature, whose mean errors reached 21%)."}, "notes": ["Perturbation theory here doesn't take r²SCAN with spin, so the electronic permittivity is HSE06's, on the same structure.", "The indices and the reflectance, at normal incidence, hold well below the gap and above the vibrations, and the polarisability is by Clausius and Mossotti's relation. A single permittivity is a mean over directions, and the single index and the reflectance follow from the mean electronic permittivity. The principal indices are listed lowest first, and the birefringence is their spread.", "Tensors have x along a and y in the plane of a and b, and a Born tensor is that of the atom at its site's listed position, with a row for each direction of the field. An element's sites are numbered in the structure's order.", "The listed frequencies are harmonic, at Γ and transverse, with each degenerate set given once. Stability away from Γ wasn't calculated.", "The remaining notes are on the crystal's structure and ground state.", "In our tests on oxides, the gap in r²SCAN with a U missed measured ones by 0.5 eV on average, and was about as often too wide as too narrow.", "r²SCAN+U can choose the wrong magnetic order, or give one to a crystal that really has none."], "caution": "The crystal's structure or ground state is in some doubt; see the notes after the results.", "structure": {"cell": {"a": 5.203, "b": 5.996, "c": 5.162, "beta": 109.34}, "sites": [["Mg", "2e", 0, 0.1236, 0.25], ["Mg", "2e", 0, 0.626, 0.25], ["Mg", "2f", 0.5, 0.8769, 0.25], ["V", "2f", 0.5, 0.3792, 0.25], ["O", "4g", 0.2398, 0.3691, 0.5001], ["O", "4g", 0.2485, 0.1219, 0.9962]], "relaxed_in": "r²SCAN+U (U = 1 eV on V)", "starting_structure": "a calculated one from the Open Quantum Materials Database"}, "values": {"static_permittivity": 9.39, "electronic_permittivity": 3.47, "ionic_permittivity": 5.92, "refractive_index": 1.86, "principal_refractive_indices": [1.834, 1.852, 1.898], "birefringence": 0.064, "reflectance_below_the_gap": 0.091, "electronic_polarisability_Å3_per_formula_unit": 8.18, "static_permittivity_tensor": [[9.25, 0, 0.09], [0, 9.47, 0], [0.09, 0, 9.44]], "electronic_permittivity_tensor": [[3.39, 0, -0.07], [0, 3.43, 0], [-0.07, 0, 3.58]], "born_charges_e": [{"site": "Mg1", "mean": 2.16, "tensor": [[2.24, 0, 0.11], [0, 2.22, 0], [0.12, 0, 2.01]]}, {"site": "Mg2", "mean": 2.08, "tensor": [[2.33, 0, 0.08], [0, 1.82, 0], [0.09, 0, 2.1]]}, {"site": "Mg3", "mean": 2.04, "tensor": [[1.8, 0, -0.11], [0, 2.28, 0], [-0.13, 0, 2.03]]}, {"site": "V", "mean": 1.64, "tensor": [[1.57, 0, -0.05], [0, 1.61, 0], [-0.06, 0, 1.72]]}, {"site": "O1", "mean": -1.93, "tensor": [[-2.06, -0.14, 0.08], [-0.18, -1.77, -0.12], [0.12, -0.16, -1.95]]}, {"site": "O2", "mean": -2.03, "tensor": [[-1.9, -0.11, -0.1], [-0.15, -2.2, -0.2], [-0.13, -0.21, -1.99]]}], "infrared_active_frequencies_cm-1": [257, 267, 268, 289, 335, 337, 340, 351, 371, 399, 406, 411, 413, 430, 469, 476, 483, 484, 515, 557, 579], "permittivity_that_each_adds": [0.03, 0.11, 0.08, 0.03, 0.05, 0.1, 0.04, 0.07, 0.01, 0.56, 1.35, 1.4, 0.86, 0.03, 0.06, 0.38, 0.38, 0.34, 0.05, 0.0, 0.0], "other_optical_frequencies_cm-1": [224, 245, 262, 272, 281, 285, 333, 341, 342, 349, 369, 403, 403, 431, 449, 451, 464, 474, 475, 488, 505, 536, 552, 595], "highest_polar_longitudinal_frequency_cm-1": 705}, "ground_state": {"method": "r²SCAN+U", "program": "dft", "energy_above_hull_meV_per_atom": 4, "magnetic_order": "antiferromagnetic"}, "notes_on_the_results": {"notes": ["Of the 5.92 that the ions add to the mean permittivity, 1.40 comes from the vibration at 411 cm⁻¹ (kinetic energy 70% O and 25% Mg), 1.35 from that at 406 cm⁻¹ (72% O and 24% Mg) and 0.86 from that at 413 cm⁻¹ (60% O and 39% Mg). The lowest vibration that adds 0.1 or more is at 267 cm⁻¹ (49% Mg and 47% V), and adds 0.11. The polar vibrations' mean frequency, weighted by what each adds and taken over inverse squares, is 406 cm⁻¹.", "The lowest optical vibration's kinetic energy is 75% V, 14% Mg and 10% O, and the highest one's 93% O.", "The structure's symmetry forbids piezoelectricity.", "For comparison, the crystal was relaxed again and calculated wholly in PBEsol, with a U of 2.4 eV on V. Its volume there is 0.1% larger. That gives a mean electronic permittivity of 3.85 and a static one of 9.99, with the lowest vibration at 220 cm⁻¹. That relaxation, and any run in PBEsol with phonons or Berry phases, count in this record's times, but not in its values.", "The remaining notes are on the crystal's structure and ground state.", "The lowest calculated mixture of competing phases rests on the fitted energy of V, with which that metal's compounds are usually off by 0.1 eV for each of its atoms, and seldom by over 0.3. Alloys and other metal-rich compounds of V are left out in r²SCAN+U, and one of them might lower the mixture."]}, "run_times": {"this_property": ["r²SCAN+U finite-difference Γ-point phonons with their ground state (32 atoms, 60 k-points, spin-polarised): 43 min on 16 vCPUs (AMD EPYC).", "r²SCAN+U single point with Berry-phase polarisation, 25 runs (32 atoms, 96 k-points, spin-polarised): 2.0 to 4.6 min each on 16 vCPUs (AMD EPYC), summing to 94 min.", "HSE06 single point (32 atoms, 24 k-points, spin-polarised): 47 s on 16 vCPUs (AMD EPYC).", "HSE06 DFPT permittivity and Born charges with their ground state (32 atoms, 24 k-points, spin-polarised): 32 min on 32 vCPUs (AMD EPYC).", "PBEsol+U single point (32 atoms, 36 k-points, spin-polarised): 21 s on 4 vCPUs (AMD EPYC).", "PBEsol+U single point (32 atoms, 144 k-points, spin-polarised): 12 s on 16 vCPUs (AMD EPYC).", "PBEsol+U relaxation (32 atoms, 36 k-points, spin-polarised, 5 steps): 15 s on 16 vCPUs (AMD EPYC).", "PBEsol+U single point with band energies, 2 runs (32 atoms, 144 k-points, spin-polarised): 16 s (bands at 5 k-points) and 36 s (bands at 78 k-points) on 16 vCPUs (AMD EPYC).", "PBEsol+U DFPT Γ-point phonons, permittivity and Born charges with their ground state (32 atoms, 60 k-points, 120-point k-mesh for the field's response in a reduced basis, spin-polarised): 50 min on 16 vCPUs (AMD EPYC).", "Together these used 67 vCPU-hours."]}}